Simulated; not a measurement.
{"formula": "ZrRu", "space_group": "Pm-3m", "property": "barrier to an atom's migration", "of": {"atom": "Ru", "mechanism": "vacancy", "path": "the easiest"}, "method": {"name": "r²SCAN in a supercell, on paths from nudged elastic bands in the learned potential PET-MAD", "program": "The DFT code, with UPET 0.3.1 and ASE 3.30 for the paths", "known_error": ""}, "notes": ["The barrier is the least energy, above the lowest form of one isolated vacancy, at which the hops that were found join into an endless path. The energy to make the vacancy, its binding to other defects, and zero-point motion are left out.", "The supercell has 54 atoms and repeats every 9.8 Å, with the crystal's lattice held. The vacancy is neutral, since the crystal is a metal.", "The potential's own figures and the size corrections come from structures that the learned potential PET-MAD relaxed and DFT didn't. The potential was trained on r²SCAN.", "Only hops between Ru's own sites were tried, though in an alloy a path through another element's may be lower.", "Each energy has its own size correction, for the strain between the defect and its periodic copies, which the potential finds in a cell of 216 atoms.", "Fixed settings of the search for hops, unless a run says otherwise: BFGS relaxes the defect's forms to 0.015 eV/Å or for 150 steps, whichever comes first. Each hop is first relaxed halfway along, in up to 5 of the roomiest ways past the atoms in between. Only hops that may bear on a barrier, and a few more, get a band, by one of those ways. Another way gets one only if its middle lies below that band's top, so a lower way can be missed. A band starts with 5 to 9 images between its ends, and has springs of 1 eV/Å² and the improved tangent. FIRE moves it to 0.3 eV/Å or for 25 steps, and then, with its top image climbing and looser limits for the others, to 0.04 eV/Å or for 80 steps. A band that passes a resting place is split there. A top image that hasn't settled is then moved on its own, by BFGS. A hop is given up if its ends relax to other places, if over 0.12 eV/Å is left on its top image, or if an atom jumps over 2.2 Å between images. In a larger cell BFGS relaxes each form and saddle to 0.01 eV/Å or for 110 steps, with a saddle kept from moving along its unstable mode, or along its band if none is found. It counts as lost there if its fastest atom's distance to one of its 4 nearest neighbours changes by over 0.3 Å. Any band still running 120 minutes into the search is stopped, and so is any relaxation at 180 minutes.", "Fixed settings of the denser bands in PET-MAD: up to 12 hops that still have no saddle, and may decide the easiest path or the barrier that was asked for, get such bands from two starts, and keep the lower. Those have 7 to 35 images between their ends, whatever number the run has set, and springs of 5 eV/Å². FIRE moves them whole for up to 250 steps, and only then do their top images climb, by BFGS. They are given up 220 minutes into the search, and in this potential the search's other two limits on time are 180 minutes longer than usual.", "Fixed settings of DFT's correction of a hop: it takes up to 10 quasi-Newton steps, which start from the potential's force constants and move no atom over 0.2 Å. They end once the next is predicted to change the energy by under 0.02 eV, or 0.06 after the last that is allowed, and that change is added. A saddle whose first forces reach 0.15 eV/Å (rms) is also tested by a step off it, if any step is left."], "caution": "Some of these results are doubtful; see the notes after them.", "structure": {"cell": {"a": 3.259}, "sites": [["Zr", "1a", 0, 0, 0], ["Ru", "1b", 0.5, 0.5, 0.5]], "relaxed_in": "r²SCAN", "starting_structure": "a measured one from the Crystallography Open Database"}, "values": {"barrier_eV": 4.35, "path_crosses_the_crystal": "in all three directions", "hops_calculated_in_DFT": [{"between": "two Ru sites", "length_Å": 3.26, "direction": "along ⟨100⟩", "saddle_above_the_lowest_form_eV": 4.35}], "neighbours_of_the_moving_atom": {"at_the_limiting_saddle": "4 Zr at 2.43 Å", "nearest_other_atom_there": "Ru at 3.68 Å", "nearest_Zr_there_had_they_not_moved": "2.30 Å", "nearest_Zr_when_it_is_on_its_lattice_site": "8 at 2.82 Å"}, "size_correction_in_the_barrier_eV": -0.05, "by_the_learned_potential_alone": {"barrier_eV": 3.65, "energies_along_the_limiting_hop_without_size_correction_eV": [0.0, 1.01, 2.95, 3.7, 2.92, 0.97, 0.0], "limiting_hop_bows_by_Å": 0.0}}, "ground_state": {"method": "r²SCAN", "program": "dft", "energy_above_hull_meV_per_atom": 0, "magnetic_order": "none"}, "notes_on_the_results": {"notes": ["On the potential's vacancy and saddle, r²SCAN found forces of 0.10 eV/Å (rms). Relaxing them in r²SCAN moved atoms by up to 0.01 Å. That took 1 step for the vacancy and 1 step for the saddle.", "The potential's own barrier is rough, as any over 3 eV is, since a potential learns few cells that are so squeezed.", "In the supercell the potential has 3.70 eV for the saddle that limits its own easiest path, and on the same structures, with no atom moved, a second potential, PET-OMat, has 3.87 eV.", "The search follows a limited number of forms and hops, and can miss a lower path. Of 2 candidate hops, 1 was followed to a saddle. The search dropped 1 of the 2 beforehand, for lying over about 5 eV halfway or for sliding to another resting place."]}, "run_times": {"this_property": ["The learned potential PET-MAD, relaxations and nudged elastic bands for a vacancy's hops, then single points of the smaller cell in PET-OMat (53 atoms, at least 1 path, minima and saddles relaxed again with 215 atoms): 40 s on 16 vCPUs (Intel Xeon).", "The learned potential PET-MAD, finite-difference Hessian to precondition DFT's steps, 2 runs (53 atoms): 28 to 31 s each on 4 vCPUs (Intel Xeon).", "r²SCAN single point, 4 runs (53 atoms, 54 k-points): 22 to 36 s each on 16 vCPUs (AMD EPYC), summing to 1.9 min.", "Together these used 45 vCPU-minutes."]}}